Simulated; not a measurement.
{"formula": "Rb4CeAc3O8", "space_group": "R-3m", "property": "refractive index and optical absorption", "method": {"name": "r²SCAN+U by independent particles, moved to HSE06's gap, without excitons, local fields, phonons or spin–orbit coupling", "program": "dft", "known_error": "We have no test on magnets, and in our tests on 54 other crystals with direct gaps over 1.2 eV, it missed the refractive index measured below the gap by 3% on average."}, "notes": ["Spin–orbit coupling, which is left out, splits a partly filled f shell, and may change the gap and this spectrum markedly.", "The onsets share the error of HSE06's gap. We have no test on such magnets, and in our tests on 44 magnetic insulators of 3d metals HSE06 missed the measured gap by 0.7 eV on average.", "The remaining notes are on the crystal's structure and ground state.", "In our tests on UO₂, CeO₂ and CeF₃, the gap in r²SCAN+U was about 1 to 3 eV too narrow (against the measured gaps in Chen and Kaltsoyannis, J. Phys. Chem. C 126, 11426, 2022; Lukens et al., Chemical Science, 2023; and Itoh et al., Journal of Luminescence, 2009).", "r²SCAN+U can choose the wrong magnetic order, or give one to a crystal that really has none."], "caution": "Some of these results are doubtful; see the notes after them.", "values": {"refractive_index_at_long_wavelengths": 1.82, "electronic_permittivity": 3.31, "refractive_index_at_589_nm": 1.85, "refractive_index_at_589_nm_by_polarisation": {"across c": 1.87, "along c": 1.81}, "birefringence_at_long_wavelengths": 0.064, "birefringence_at_589_nm": 0.068, "abbe_number": null, "onset_of_direct_absorption_at_1_per_μm_eV": 4.14, "onset_above_band_gap_eV": 1.69, "onset_of_direct_absorption_at_10_per_μm_eV": 5.68, "direct_absorption_at_589_nm_per_μm": 0, "efficiency_of_an_ideal_solar_cell_0.5_μm_thick_by_direct_absorption_percent": 2.7}, "structure": {"cell": {"a": 7.656, "c": 19.705}, "sites": [["Rb", "3a", 0, 0, 0], ["Rb", "9e", 0.5, 0, 0], ["Ce", "3b", 0, 0, 0.5], ["Ac", "9d", 0.5, 0, 0.5], ["O", "6c", 0, 0, 0.2292], ["O", "18h", 0.162, 0.838, 0.5615]], "relaxed_in": "r²SCAN+U (U = 1 eV on Ce)", "starting_structure": "a calculated one from the Alexandria database"}, "ground_state": {"method": "r²SCAN+U", "program": "dft", "energy_above_hull_meV_per_atom": 7, "magnetic_order": "ferromagnetic", "kind_of_order_is_decided_in_this_method": false}, "notes_on_the_results": {"notes": ["Every transition is moved up by 1.35 eV, which makes the least direct gap 2.45 eV, as in HSE06. That is also its band gap. The calculated cell is nearly 4 copies of a smaller one, whose bands it folds together, so the least direct gap here may be an indirect gap of that smaller cell.", "The transition across r²SCAN+U's least direct gap, at Γ in this cell's folded zone, is forbidden or nearly so: its Kane energy 2|p|²/m is under 0.01 eV. The first transition at that point whose mean Kane energy is 1 eV or more lies 2.63 eV higher.", "Direct absorption that is under 1 per μm, but can still matter in a thick piece, begins at the least direct gap of 2.45 eV.", "Some polarisation reaches 1 per μm at 3.58 eV, but from 3.93 to 4.13 eV none does, and only at 4.14 eV do they all. By axis, it is first reached at 4.14 eV across c and 3.58 eV along c. In between, the strongest absorption falls back to 0.78 per μm, at 4.06 eV.", "Up to 9 eV, the mean ε₂, smoothed by 0.1 eV, has a peak of 3.1 at 7.6 eV.", "The mean index rises by 0.0285 from 656 to 486 nm, for an Abbe number of 29.9, which doesn't count, since the crystal absorbs at or near those wavelengths.", "Sunlight (AM1.5G) offers 6.8 mA/cm² above the band gap of 2.45 eV, of which a film 500 nm thick on a mirror, with no reflection at its front, absorbs 1.4. With only the radiative loss of a perfect absorber with that gap, a film's efficiency would be 2.7%. That is as uncertain as the absorption near the edge.", "The shift exceeds the gap that it corrects, so the strength of the absorption near the edge is uncertain. Where that absorption is strong, the index is uncertain too, even at long wavelengths. In a magnet one shift for all transitions is crude, and those within an ion's own shell, which colour many such crystals, are missing. r²SCAN+U misplaces the f levels of Ce, so the transitions from or to them are unreliable.", "A weaker band lies below the main absorption, and the onset at 1 per μm may be either's.", "The remaining notes are on the crystal's structure and ground state.", "The magnetic order is undecided, since the lowest states are too close to rank with confidence. The spins lie 7.7 Å or more apart and hardly couple, so they would be paramagnetic at all but the lowest temperatures."]}, "run_times": {"this_property": ["HSE06 single point with band energies (16 atoms, 3×3×3 k-mesh, bands at 3 k-points, spin-polarised): 5.0 min on 32 vCPUs (Intel Xeon).", "r²SCAN+U single point with independent-particle optics, 2 runs (16 atoms, 128 k-points, spin-polarised): 73 s (1 k-point for the optics, 71 empty bands) and 10 min (112 empty bands, k·p interpolation between the k-points) on 16 vCPUs (Intel Xeon).", "Together these used 5.7 vCPU-hours."]}}